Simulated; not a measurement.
{"formula": "KMnCl4", "space_group": "C2/c", "property": "magnetic ordering temperature, exchange couplings and magnons", "method": {"name": "r²SCAN+U+rVV10 (U = 1.7 eV on Mn) fit to collinear orders' energies, with a classical Monte Carlo", "program": "The DFT code and UppASD 6.0.2", "known_error": "On oxides and fluorides with a U it was mostly too low, and came within a quarter of the measured ordering temperature for 7 of 9 in our first test but only 1 of 11 in a second, where it gave 0.1 to 2 times the measured one, and it was far too high for a ferromagnetic iodide."}, "notes": ["The couplings are from the energies of collinear orders, with the relaxed crystal held. 13 runs were made, in cells of up to 24 atoms. The k-meshes have 16 to 32 points.", "The magnons are from linear spin-wave theory without anisotropy.", "The Curie–Weiss temperature is much rougher than an ordering temperature, and can have the wrong sign where couplings compete.", "A coupling's neighbours are the number of such pairs that an atom of its first site has, on average.", "With the same couplings, quantum spins S would have mean-field and Curie–Weiss temperatures (S + 1)/S times as large as these classical ones.", "With a U the couplings and magnons may still be too strong. Classical spins order too low, which can hide that in the temperature.", "The remaining notes are on the crystal's structure and ground state.", "In our tests on five chlorides and bromides, the gap in r²SCAN with a U was up to 1.5 eV too narrow.", "r²SCAN+U+rVV10 can choose the wrong magnetic order, or give one to a crystal that really has none."], "caution": "The crystal's structure or ground state is in some doubt; see the notes after the results.", "structure": {"cell": {"a": 6.544, "b": 16.167, "c": 6.475, "beta": 89.34}, "sites": [["K", "4e", 0, 0.1766, 0.25], ["Mn", "4e", 0, 0.4424, 0.25], ["Cl", "8f", 0.2046, 0.4568, 0.597], ["Cl", "8f", 0.2271, 0.3424, 0.151]], "relaxed_in": "r²SCAN+U+rVV10 (U = 1.7 eV on Mn)", "starting_structure": "a calculated one from the Alexandria database"}, "values": {"neel_temperature_K": 18, "mean_field_temperature_K": 37, "curie_weiss_temperature_K": -26, "model_keeps_the_order": true, "magnon_bandwidth_meV": 5.4, "fastest_magnon_speed_km_per_s": 2.1, "slowest_magnon_speed_km_per_s": 0.99, "mean_spins_with_what_they_induce_μB": {"Mn": 4.0}, "chief_couplings": [{"pair": "Mn–Mn", "distance_Å": 3.74, "neighbours": 2, "spins": "opposed", "J_meV": -4.04}, {"pair": "Mn–Mn", "distance_Å": 6.48, "neighbours": 2, "spins": "parallel", "J_meV": -0.09}, {"pair": "Mn–Mn", "distance_Å": 6.54, "neighbours": 2, "spins": "parallel", "J_meV": 0.11}, {"pair": "Mn–Mn", "distance_Å": 7.72, "neighbours": 2, "spins": "parallel", "J_meV": 0.67}]}, "ground_state": {"method": "r²SCAN+U+rVV10", "program": "dft", "energy_above_hull_meV_per_atom": 52, "magnetic_order": "antiferromagnetic"}, "notes_on_the_results": {"notes": ["They are fitted to E = −Σ J e·e over pairs of unit vectors, so a positive J favours parallel spins. There are 5 couplings, out to 7.7 Å, which take in those of longer bonds. Of the couplings, 1 is too small to tell from none, and taken as none. The fit has no separate term for one bond within that reach, at 7.57 Å, so its coupling is either missing or taken in by others. The fit misses the energies by 0.02 meV per spin, where those energies span 9.4 meV per spin.", "All of one atom's couplings add up to: Mn +9.47 meV. In such a sum each counts as positive where it favours this order. In the model, parallel spins lie 8.1 meV per spin above this order, with the structure held.", "In the model this order is stable against every small turn, so no spiral, canting or other order lies lower.", "The remaining notes are on the crystal's structure and ground state.", "The crystal's relaxation moved far from the starting structure."]}, "run_times": {"this_property": ["r²SCAN+U+rVV10 single point, 11 runs (24 atoms, spin-polarised): from 6 s to 15 s (both of those: 18 k-points) on 16 vCPUs, summing to 99 s.", "r²SCAN+U+rVV10 single point, 2 runs (12 atoms, 32 k-points, spin-polarised): 15 to 20 s each on 4 vCPUs.", "UppASD, classical Heisenberg Monte Carlo temperature scan with the model's ground state and spin waves (4 spins and 16 couplings per cell, supercells of some thousands of spins): 16 s on 16 vCPUs (Intel Xeon).", "Together these used 33 vCPU-minutes."]}}